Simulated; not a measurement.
{"formula": "C28H20CoN8O12", "space_group": "C2", "property": "surface energy and band edges", "of": {"face": "(4 0 -1)", "termination": "CH2, with C2O at 0.16 Å beneath it as cut"}, "method": {"name": "r²SCAN+rVV10 on a slab, with HSE06 for the band edges that are marked so", "program": "dft"}, "notes": ["The cut breaks 2.9 C–C (1.38 to 1.49 Å) bonds per nm², for the two new faces together.", "The slab is bare and stoichiometric. A learned potential (PET-OMat) chose its cut and starting positions, from which r²SCAN+rVV10 relaxed it, with its middle held.", "The remaining notes are on the crystal's structure and ground state.", "Without a U, the gap in r²SCAN+rVV10 of a compound with moments on an open d shell can be several times too narrow.", "r²SCAN+rVV10 can choose the wrong magnetic order, or give one to a crystal that really has none."], "caution": "Some of these results are doubtful; see the notes after them.", "structure": {"cell": {"a": 21.456, "b": 6.297, "c": 10.77, "beta": 104.29}, "sites": [["Co", "2a", 0, -0.0039, 0], ["C", "4c", 0.0176, 0.4742, 0.4536], ["C", "4c", 0.0172, 0.8545, 0.4534], ["C", "4c", 0.0353, 0.6638, 0.4061], ["C", "4c", 0.0377, 0.3728, 0.1568], ["C", "4c", 0.0724, 0.6744, 0.3041], ["C", "4c", 0.0821, 0.812, 0.9138], ["C", "4c", 0.1228, 0.1754, 0.1966], ["C", "4c", 0.1363, 0.3463, 0.2769], ["C", "4c", 0.1257, 0.6956, 0.8493], ["C", "4c", 0.1385, 0.7858, 0.7404], ["C", "4c", 0.1521, 0.4997, 0.8933], ["C", "4c", 0.1775, 0.6786, 0.6767], ["C", "4c", 0.191, 0.3984, 0.8259], ["C", "4c", 0.2046, 0.4823, 0.7164], ["O", "4c", 0.055, 0.9787, 0.8616], ["O", "4c", 0.0705, 0.7393, 0.0149], ["O", "4c", 0.1676, 0.9557, 0.5331], ["O", "4c", 0.2047, 0.1151, 0.9659], ["O", "4c", 0.2204, 0.6771, 0.5], ["O", "4c", 0.241, 0.6156, 0.1791], ["N", "4c", 0.0609, 0.1939, 0.122], ["N", "4c", 0.0818, 0.4704, 0.2493], ["N", "4c", 0.1896, 0.7784, 0.5621], ["N", "4c", 0.2204, 0.1948, 0.8745], ["H", "4c", 0.0094, 0.4375, 0.8847], ["H", "4c", 0.0312, 0.3249, 0.4178], ["H", "4c", 0.0304, 1.0027, 0.4157], ["H", "4c", 0.0469, 0.7768, 0.2263], ["H", "4c", 0.1196, 0.7466, 0.3404], ["H", "4c", 0.1175, 0.9372, 0.706], ["H", "4c", 0.1527, 0.0419, 0.1866], ["H", "4c", 0.1433, 0.4286, 0.9789], ["H", "4c", 0.1783, 0.3925, 0.3492], ["H", "4c", 0.2344, 0.399, 0.6646]], "relaxed_in": "r²SCAN+rVV10", "starting_structure": "a measured one from the Crystallography Open Database", "slab": {"atoms": 207, "thickness_A": 15.6, "surface_cell": {"a": 6.3, "b": 21.79, "gamma": 81.7}}}, "values": {"surface_energy_J_per_m2": null, "ionisation_energy_eV": null, "electron_affinity_eV": null}, "ground_state": {"method": "r²SCAN+rVV10", "program": "dft", "energy_above_hull_meV_per_atom": 407, "magnetic_order": "ferromagnetic", "kind_of_order_is_decided_in_this_method": false}, "notes_on_the_results": {"notes": ["The slab, or the cell that it's set against, may not have kept the crystal's state of spins and orbitals, since the slab has under a quarter of that cell's gap. So its figures are unreliable, and none is given as a value.", "The remaining notes are on the crystal's structure and ground state.", "Its volume ends 8% smaller than in the measured structure from which it began. The calculation leaves out thermal and zero-point expansion.", "The magnetic order is undecided, since the lowest states are too close to rank with confidence."], "on_the_method": {"known_error": "None applies, since it gives no value."}}, "run_times": {"this_property": ["The learned potential PET-OMat, first guess at the structure, which DFT may not use (69 atoms): 40 s on 4 vCPUs (AMD EPYC).", "The learned potential PET-OMat, screening and relaxations of candidate slabs, 6 runs: from 9 s (at most 96 atoms) to 19 min (at most 200 atoms, 6 faces) on 16 vCPUs, summing to 48 min.", "r²SCAN+rVV10 single point, 10 runs (spin-polarised): from 54 s (138 atoms, 3 k-points, cell with vacuum) to 44 min (207 atoms, 25 k-points, cell with vacuum) on 16 vCPUs, summing to 2.1 h.", "r²SCAN+rVV10 relaxation in a fixed cell, 2 runs (8 k-points, spin-polarised, cell with vacuum): 5.7 min (138 atoms, 10 steps) and 19 min (207 atoms, 8 steps) on 16 vCPUs.", "r²SCAN+rVV10 single point with band energies, 3 runs (spin-polarised): from 28 s (69 atoms, 12 k-points, bands at 1 k-point) to 7.2 min (207 atoms, 10 k-points, bands at 9 k-points, cell with vacuum) on 16 vCPUs (AMD EPYC), summing to 8.5 min.", "HSE06 single point with band energies (69 atoms, 12 k-points, bands at 2 k-points, spin-polarised): 95 s on 32 vCPUs (AMD EPYC).", "HSE06 single point (138 atoms, 3 k-points, spin-polarised, cell with vacuum): 7.3 min on 16 vCPUs (AMD EPYC).", "Together these used 59 vCPU-hours.", "These runs were for 3 cuts of its faces together."]}}